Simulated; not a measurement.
{"material": "amorphous SiO₂/largely crystalline HfO₂ with an oxide layer of Zr, at 10.9×10¹⁴ cations/cm²", "family": "thinner and thicker dipole layers between amorphous silica and largely crystalline hafnia", "design": {"dopant": "Zr", "codopant": null, "share": 50, "cations": 12}, "added_cations_1e14_per_cm2": {"Zr": 10.88}, "method": "Learned potentials made this structure. NEP89 quenched the two films, and PET-MAD relaxed them, and then, with every mass set to 25 u, melted the middle of the stack at 5000 K, held it at 3200 K for 4.5 ps, cooled it to 1400 K in 9 ps and then to 100 K, and relaxed it. r²SCAN at 500 eV (PAW, Γ point, dipole correction) then relaxed it for up to 12 steps, towards 0.12 eV/Å. Atoms tagged 0 stayed where the potentials put them, and those tagged 2 moved as one body. The undoped stacks' and crystalline oxides' values were calculated beforehand in the DFT code, with the same PAW files. A threshold shift is the vacuum step of a blank, which is the same stack with a layer of HfO₂, less this stack's. The blank's layer has as many cations as this one. What HSE06 adds to the blank is taken from a blank with eight. No cell was tested for whether bonds still join the silica to the hafnia.", "check_against_measurements": "At this dose the method failed its check. With La, Al and Y, mean shifts from the blank were 0.37 V off, where predicting no shift gives 0.29, though the three came out in the measured order. From the stack with no layer, which wasn't the check's zero, they were 0.20 V off. The measured values were interpolated or scaled from other doses, and the other elements and quantities are unchecked at this one. No measured shift was compared for Zr.", "limits": "There is no silicon channel, gate metal or fixed charge, and the layer was put at the interface by hand. The potentials have no explicit long-range electrostatics. PET-MAD's energies favour large dipoles more than r²SCAN's do, so it probably exaggerates differences between layers. The slab's free faces can set its gap. The melt's height is fixed by an assumed volume for each oxide, which the added thickness mostly repeats.", "note": "This is one small glass. Its step scatters from glass to glass by 0.6 to 1.2 V, depending on the layer, so only the mean of many is a prediction. A state's shares are as the DFT code divides it among the atoms, and another division would give other shares.", "zero_of_the_shifts": "The blank only adds HfO₂ to HfO₂, which should shift nothing, yet its vacuum step lies 0.41 ± 0.05 V from that of the stack with no layer, for an unknown cause. So the zero of these shifts is unsure by about that much, and those from the blank were mostly more negative than the measured ones. This layer's mean shift is negative from the blank and positive from the stack with no layer, so the calculation doesn't show which way it moves a threshold.", "threshold_shift_of_all_cells_V": {"mean": -0.118, "standard_error": 0.066, "cells": 128, "mean_from_the_stack_with_no_layer": 0.292}, "r2SCAN": {"vacuum_step_hafnia_less_silica_eV": -1.637, "slab_gap_eV": 4.076, "highest_filled_state_shares": {"O": 0.95, "Si": 0.0, "Hf": 0.02, "Zr": 0.02}, "lowest_empty_state_shares": {"O": 0.34, "Si": 0.0, "Hf": 0.09, "Zr": 0.57}, "threshold_shift_V": -0.192, "largest_force_left_eV_per_angstrom": 0.099, "dopants": {"Zr": {"effective_coordination_number": 5.29, "oxygen_bond_angstrom": 2.092, "share_of_its_oxygens_on_Si": 0.35, "share_of_its_oxygens_on_Hf": 0.42}}, "Si_O_Si_bridges": 41, "oxygens_on_one_Si": 14, "O_O_bonds": 0}, "structure_from_the_learned_potentials": {"cell_angstrom": [10.5, 10.5, 31.0], "elements": "O Si O O O O Si O O O Si O O O Si O O Si O Si O Si O O O Si O Si Si O Si Si O O O O Si O O O O O Si O O O O O Si Si Si Si O O O O O O O O Si O O Si Si Si O O Si O Si O O Hf O Hf Hf Hf Hf O Hf O Hf Hf O O Hf O Hf O Hf O Hf O O Hf O O O Hf O Hf O O O O O O O O O O Hf O O O O O O O O O O O Hf Hf Hf O Hf O O Hf O O O O Hf O Hf O Hf O O O O Zr O Zr O O Zr O O Zr O O O O Zr O O O O O Zr O O O O O O Zr Zr O Zr Zr O Zr O Zr", "tags": "010100001001101001000101011101000010001111011110110101011011111010010011112211221221121212112222111112212221122121222111122212211112121112222121111111111111111111111111111111111111", "positions_angstrom": [[2.121, 7.28, 5.429], [6.458, 8.533, 10.19], [10.264, 1.556, 8.164], [6.255, 1.902, 11.687], [2.691, 8.242, 7.918], [8.355, 8.876, 6.983], [4.831, 10.38, 6.312], [0.05, 10.174, 6.203], [0.32, 0.438, 14.824], [6.27, 8.581, 8.551], [0.687, 0.964, 6.94], [1.523, 1.32, 12.407], [1.521, 2.622, 10.067], [10.127, 7.461, 5.8], [0.386, 6.915, 11.365], [0.096, 8.623, 8.216], [5.405, 4.219, 6.578], [5.225, 5.805, 10.367], [1.073, 3.748, 7.768], [0.381, 2.865, 8.923], [3.674, 9.359, 5.734], [9.562, 4.185, 11.233], [3.021, 3.514, 5.905], [10.183, 8.267, 11.83], [0.8, 4.905, 5.445], [6.568, 3.448, 12.005], [9.359, 7.234, 15.924], [6.754, 9.766, 15.587], [0.868, 6.426, 6.012], [3.932, 0.339, 12.56], [1.425, 3.586, 6.193], [3.498, 0.993, 8.535], [4.831, 1.484, 5.838], [4.603, 10.494, 7.905], [7.829, 8.917, 10.975], [6.742, 6.724, 6.821], [9.913, 8.779, 6.753], [4.023, 2.496, 8.137], [3.299, 0.52, 10.061], [5.717, 4.483, 11.143], [8.963, 10.173, 13.018], [8.395, 9.932, 15.559], [6.857, 8.356, 7.065], [0.236, 3.554, 12.126], [9.566, 5.343, 14.308], [9.636, 3.584, 9.72], [6.226, 7.017, 10.701], [1.055, 6.288, 7.631], [3.078, 7.117, 12.009], [8.541, 6.6, 14.672], [1.317, 7.613, 8.521], [8.725, 8.741, 12.328], [0.813, 2.128, 5.79], [1.586, 6.547, 12.386], [2.126, 0.716, 7.682], [2.984, 8.677, 11.502], [2.9, 3.604, 12.267], [6.137, 9.443, 6.069], [6.075, 0.404, 16.536], [1.253, 7.184, 10.033], [3.868, 9.99, 11.174], [9.757, 5.788, 11.15], [5.346, 9.54, 10.766], [5.452, 5.758, 7.192], [9.238, 0.36, 14.468], [3.242, 7.932, 6.4], [4.287, 6.706, 6.585], [3.741, 6.223, 10.82], [4.372, 2.923, 6.594], [5.309, 5.519, 8.798], [1.616, 2.771, 11.707], [8.147, 3.869, 12.006], [4.355, 2.012, 21.64], [7.719, 5.858, 20.033], [2.522, 3.429, 23.55], [4.273, 4.843, 24.036], [4.295, 5.82, 20.127], [9.456, 3.392, 21.436], [4.272, 10.09, 24.05], [6.027, 5.955, 23.756], [5.966, 8.43, 21.5], [9.521, 3.426, 23.554], [0.772, 4.841, 24.036], [2.399, 8.262, 21.472], [6.04, 4.435, 19.871], [2.522, 0.703, 23.754], [9.524, 8.321, 21.432], [4.271, 8.717, 25.521], [2.131, 7.77, 18.006], [7.768, 3.468, 25.509], [4.182, 0.476, 20.242], [5.559, 9.48, 19.723], [9.523, 2.175, 25.138], [2.522, 8.677, 23.566], [4.269, 3.471, 25.507], [0.774, 10.089, 24.05], [9.453, 9.733, 19.856], [3.884, 8.568, 17.3], [9.924, 1.743, 20.287], [2.672, 3.238, 21.489], [4.56, 5.536, 15.356], [7.774, 4.841, 24.04], [0.772, 6.275, 25.567], [7.638, 9.868, 21.786], [4.273, 1.032, 25.566], [6.02, 3.431, 23.552], [6.02, 8.678, 23.566], [3.064, 4.13, 19.712], [7.805, 4.623, 21.848], [0.773, 1.031, 25.568], [0.775, 3.47, 25.507], [2.588, 9.56, 19.821], [2.523, 7.422, 25.145], [4.286, 4.561, 21.896], [7.778, 6.275, 25.57], [9.522, 0.698, 23.758], [6.025, 0.704, 23.756], [4.223, 7.24, 21.686], [9.462, 3.899, 16.438], [6.858, 3.345, 16.418], [0.796, 9.879, 21.764], [9.524, 5.953, 23.752], [9.521, 8.675, 23.565], [4.272, 6.276, 25.565], [6.049, 3.147, 21.419], [7.771, 10.089, 24.052], [6.023, 2.179, 25.137], [0.688, 7.291, 21.684], [0.821, 0.15, 19.664], [7.815, 2.097, 21.642], [0.818, 4.083, 21.825], [2.523, 2.18, 25.135], [4.278, 9.804, 21.952], [2.521, 5.955, 23.751], [6.025, 8.309, 15.875], [2.271, 1.672, 20.234], [8.028, 0.706, 20.194], [7.773, 1.03, 25.571], [9.524, 7.421, 25.145], [0.773, 8.716, 25.521], [6.024, 7.424, 25.147], [4.604, 6.209, 18.07], [7.768, 8.715, 25.523], [7.754, 7.27, 21.674], [0.655, 9.164, 18.08], [5.839, 5.126, 16.832], [8.554, 1.842, 14.434], [5.97, 1.934, 17.739], [2.613, 6.944, 19.766], [7.598, 8.985, 17.971], [9.37, 8.064, 17.87], [8.127, 1.714, 18.302], [3.717, 2.068, 14.532], [2.212, 0.597, 14.104], [3.901, 6.892, 13.364], [6.002, 7.044, 19.971], [6.092, 3.45, 13.611], [4.527, 3.468, 17.385], [3.88, 7.726, 15.288], [1.21, 4.0, 17.554], [0.871, 1.528, 18.094], [2.963, 9.368, 14.626], [7.255, 6.26, 17.935], [9.158, 4.25, 19.593], [3.55, 4.182, 14.12], [8.215, 7.629, 13.442], [1.88, 4.385, 14.938], [9.228, 7.164, 19.671], [2.201, 6.923, 16.077], [0.446, 6.558, 17.798], [7.253, 5.69, 15.126], [5.431, 1.323, 13.438], [0.556, 5.427, 16.128], [6.081, 1.558, 19.866], [2.714, 2.82, 18.225], [9.837, 2.898, 18.158], [6.277, 10.203, 14.085], [5.803, 8.116, 18.114], [4.034, 1.184, 18.307], [8.176, 3.748, 14.881]]}, "structure_after_r2SCAN": {"cell_angstrom": [10.5, 10.5, 31.0], "elements": "O Si O O O O Si O O O Si O O O Si O O Si O Si O Si O O O Si O Si Si O Si Si O O O O Si O O O O O Si O O O O O Si Si Si Si O O O O O O O O Si O O Si Si Si O O Si O Si O O Hf O Hf Hf Hf Hf O Hf O Hf Hf O O Hf O Hf O Hf O Hf O O Hf O O O Hf O Hf O O O O O O O O O O Hf O O O O O O O O O O O Hf Hf Hf O Hf O O Hf O O O O Hf O Hf O Hf O O O O Zr O Zr O O Zr O O Zr O O O O Zr O O O O O Zr O O O O O O Zr Zr O Zr Zr O Zr O Zr", "tags": "010100001001101001000101011101000010001111011110110101011011111010010011112211221221121212112222111112212221122121222111122212211112121112222121111111111111111111111111111111111111", "positions_angstrom": [[2.121, 7.28, 5.429], [6.47, 8.586, 10.177], [10.264, 1.556, 8.164], [6.26, 1.991, 11.735], [2.691, 8.242, 7.918], [8.355, 8.876, 6.983], [4.831, 10.38, 6.312], [0.05, 10.174, 6.203], [0.381, 0.593, 14.767], [6.27, 8.581, 8.551], [0.687, 0.964, 6.94], [1.577, 1.397, 12.367], [1.53, 2.664, 10.054], [10.127, 7.461, 5.8], [0.39, 6.965, 11.34], [0.096, 8.623, 8.216], [5.405, 4.219, 6.578], [5.231, 5.876, 10.352], [1.073, 3.748, 7.768], [0.381, 2.865, 8.923], [3.674, 9.359, 5.734], [9.573, 4.236, 11.208], [3.021, 3.514, 5.905], [10.204, 8.343, 11.73], [0.8, 4.905, 5.445], [6.568, 3.539, 12.017], [9.417, 7.413, 15.783], [6.816, 9.905, 15.295], [0.868, 6.426, 6.012], [4.013, 0.451, 12.558], [1.425, 3.586, 6.193], [3.498, 0.993, 8.535], [4.831, 1.484, 5.838], [4.603, 10.494, 7.905], [7.856, 9.028, 10.892], [6.742, 6.724, 6.821], [9.913, 8.779, 6.753], [4.023, 2.496, 8.137], [3.309, 0.562, 10.068], [5.695, 4.577, 11.185], [9.108, 10.316, 12.887], [8.448, 10.076, 15.408], [6.857, 8.356, 7.065], [0.239, 3.606, 12.11], [9.623, 5.52, 14.158], [9.633, 3.6, 9.71], [6.255, 7.068, 10.697], [1.055, 6.288, 7.631], [3.07, 7.186, 11.959], [8.598, 6.762, 14.545], [1.317, 7.613, 8.521], [8.772, 8.888, 12.227], [0.813, 2.128, 5.79], [1.582, 6.632, 12.378], [2.126, 0.716, 7.682], [3.003, 8.764, 11.534], [2.894, 3.721, 12.222], [6.137, 9.443, 6.069], [6.076, 0.75, 15.936], [1.294, 7.197, 10.03], [3.906, 10.068, 11.198], [9.766, 5.837, 11.108], [5.359, 9.583, 10.751], [5.452, 5.758, 7.192], [9.322, 0.51, 14.341], [3.242, 7.932, 6.4], [4.287, 6.706, 6.585], [3.74, 6.324, 10.751], [4.372, 2.923, 6.594], [5.309, 5.519, 8.798], [1.634, 2.852, 11.683], [8.157, 3.956, 12.008], [4.397, 2.185, 21.425], [7.777, 6.036, 19.865], [2.557, 3.6, 23.345], [4.307, 5.014, 23.831], [4.336, 5.994, 19.934], [9.49, 3.552, 21.224], [4.306, 10.262, 23.845], [6.061, 6.126, 23.551], [6.008, 8.596, 21.314], [9.556, 3.597, 23.349], [0.806, 5.012, 23.831], [2.452, 8.446, 21.276], [6.103, 4.607, 19.658], [2.556, 0.874, 23.549], [9.561, 8.515, 21.24], [4.306, 8.888, 25.316], [2.162, 7.978, 17.852], [7.803, 3.639, 25.304], [4.223, 0.651, 20.028], [5.581, 9.639, 19.545], [9.558, 2.346, 24.933], [2.556, 8.848, 23.361], [4.303, 3.642, 25.302], [0.808, 10.26, 23.845], [9.497, 9.91, 19.652], [3.957, 8.71, 17.172], [9.962, 1.919, 20.057], [2.717, 3.412, 21.277], [4.635, 5.684, 15.281], [7.809, 5.012, 23.835], [0.806, 6.446, 25.362], [7.679, 10.042, 21.579], [4.307, 1.203, 25.362], [6.054, 3.602, 23.347], [6.054, 8.85, 23.362], [3.131, 4.293, 19.506], [7.845, 4.787, 21.653], [0.807, 1.202, 25.363], [0.81, 3.641, 25.302], [2.619, 9.727, 19.603], [2.557, 7.593, 24.94], [4.328, 4.73, 21.691], [7.812, 6.446, 25.365], [9.556, 0.869, 23.554], [6.059, 0.875, 23.551], [4.263, 7.412, 21.506], [9.543, 4.048, 16.248], [6.956, 3.519, 16.295], [0.836, 10.077, 21.565], [9.558, 6.124, 23.547], [9.555, 8.846, 23.36], [4.307, 6.447, 25.36], [6.089, 3.314, 21.2], [7.805, 10.26, 23.847], [6.057, 2.35, 24.932], [0.734, 7.495, 21.491], [0.86, 0.33, 19.458], [7.847, 2.264, 21.403], [0.854, 4.231, 21.613], [2.558, 2.351, 24.931], [4.295, 9.983, 21.745], [2.556, 6.126, 23.546], [6.084, 8.506, 15.743], [2.32, 1.848, 20.015], [8.053, 0.867, 19.959], [7.807, 1.201, 25.366], [9.558, 7.592, 24.94], [0.807, 8.888, 25.316], [6.059, 7.595, 24.942], [4.686, 6.368, 17.908], [7.802, 8.886, 25.318], [7.803, 7.44, 21.512], [0.68, 9.364, 17.875], [5.948, 5.285, 16.709], [8.602, 1.974, 14.3], [6.006, 2.068, 17.478], [2.664, 7.118, 19.584], [7.616, 9.259, 17.836], [9.386, 8.271, 17.71], [8.149, 1.85, 18.084], [3.745, 2.201, 14.492], [2.29, 0.716, 14.06], [3.91, 6.874, 13.29], [6.054, 7.204, 19.816], [6.143, 3.578, 13.626], [4.612, 3.615, 17.223], [3.949, 7.827, 15.175], [1.217, 4.188, 17.476], [0.931, 1.692, 17.88], [3.04, 9.454, 14.509], [7.339, 6.496, 17.78], [9.174, 4.415, 19.394], [3.617, 4.345, 14.035], [8.236, 7.801, 13.346], [1.966, 4.541, 14.896], [9.267, 7.355, 19.503], [2.255, 7.078, 15.962], [0.482, 6.772, 17.663], [7.324, 5.85, 15.017], [5.519, 1.38, 13.514], [0.606, 5.609, 16.013], [6.106, 1.714, 19.635], [2.763, 2.99, 18.015], [9.885, 3.05, 17.963], [6.422, 10.146, 13.734], [5.868, 8.279, 17.959], [4.084, 1.316, 18.063], [8.241, 3.903, 14.7]]}, "run_times": ["melt and quench of 2 cells with the learned potential PET-MAD, 64 runs (180 atoms): 3,702 to 5,894 s each on 4 vCPUs (AMD EPYC, Intel Xeon).", "r²SCAN relaxation, 128 runs (180 atoms): 91 to 1,520 s each on 16 vCPUs (AMD EPYC, Intel Xeon).", "HSE06 single point, 4 runs (180 atoms): 464 to 622 s each on 16 vCPUs (AMD EPYC)."]}